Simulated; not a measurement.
{"formula": "TaFeGe", "space_group": "Pnma", "property": "surface energy and work function", "of": {"face": "(1 0 1)", "termination": "TaGe, with Ta at 0.36 Å beneath it as cut"}, "method": {"name": "r²SCAN on a slab", "program": "dft", "known_error": "In our r²SCAN tests on four faces of Fe and Ni, work functions were 0.25 to 1.0 eV too low, and Fe's mean surface energy matched measurement; other magnets' are untested."}, "notes": ["The slab was started in the crystal's magnetic order, and no other was tried at the face.", "The surface stress is rough: in our test on one face of a metal, it went from 0.8 to 1.9 N/m with the mesh and the thickness.", "The moments are sizes, for each element's outermost atoms, however deep those lie. Each is within a sphere whose radius is about 0.4 of its atom's shortest bond, so a change in that bond at the face changes the value by that alone.", "The cut breaks 16.9 Ta–Fe (2.86 to 3.10 Å), 16.9 Ta–Ge (2.64 to 2.70 Å), 16.9 Ta–Ta (3.09 to 3.47 Å) and 5.6 Fe–Ge (2.45 Å) bonds per nm², for the two new faces together.", "The slab is bare and stoichiometric. A learned potential (PET-OMat) chose its cut and starting positions, from which r²SCAN relaxed it. A reconstruction may have been missed, and no other thickness was tried.", "The values leave out spin–orbit coupling.", "The remaining notes are on the crystal's structure and ground state.", "r²SCAN can give a metal moments that are too large, or that the real one lacks, and can choose the wrong order."], "values": {"surface_energy_J_per_m2": 2.33, "work_function_eV": 4.33, "tensile_surface_stress_averaged_over_directions_N_per_m": 2.3, "outer_atoms_move_out_from_slab_middle_A": {"Ta": -0.44, "Ge": 0.28}, "moment_within_spheres_of_topmost_atoms_μB": {"Fe": 2.79}, "their_moment_within_spheres_in_the_crystal_μB": {"Fe": 2.51}}, "structure": {"cell": {"a": 6.413, "b": 3.565, "c": 7.626}, "sites": [["Ta", "4c", 0.0378, 0.25, 0.1627], ["Fe", "4c", 0.1351, 0.25, 0.5615], ["Ge", "4c", 0.2634, 0.25, 0.8643]], "relaxed_in": "r²SCAN", "starting_structure": "a calculated one from the Materials Project", "slab": {"atoms": 36, "thickness_A": 14.7, "surface_cell": {"a": 3.57, "b": 9.96, "gamma": 90.0}}}, "ground_state": {"method": "r²SCAN", "program": "dft", "energy_above_hull_meV_per_atom": 0, "magnetic_order": "antiferromagnetic"}, "run_times": {"this_property": ["The learned potential PET-OMat, first guess at the structure, which DFT may not use (12 atoms): 10 s on 4 vCPUs (AMD EPYC).", "The learned potential PET-OMat, screening and relaxations of candidate slabs, 3 runs (at most 96 atoms): from 43 s (1 face) to 3.4 min (13 faces) on 16 vCPUs, summing to 5.0 min.", "r²SCAN relaxation in a fixed cell, 3 runs (spin-polarised, cell with vacuum): from 77 s (24 atoms, 66 k-points, 6 steps) to 1.9 min (24 atoms, 55 k-points, 10 steps) on 16 vCPUs (Intel Xeon), summing to 5.0 min.", "r²SCAN single point, 6 runs (spin-polarised): from 58 s (12 atoms, 1,296 k-points) to 2.4 min (36 atoms, 96 k-points, cell with vacuum) on 16 vCPUs (Intel Xeon), summing to 9.1 min.", "Together these used 5.1 vCPU-hours.", "These runs were for 3 cuts of its faces together."]}}